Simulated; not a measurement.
{"material": "amorphous Zr₃₉Hf₃₅Al₂₆ oxide", "family": "amorphous high-κ oxides", "design": {"base": "Hf", "second": "Al", "second_percent": 26, "third": "Zr", "third_percent": 39, "fourth": null, "fourth_percent": 0, "nitrogen": 0}, "nominal_atomic_percent": {"Al": 9.06, "Hf": 12.2, "O": 65.16, "Zr": 13.59}, "method": "One cell of this glass, which learned potentials quenched from the melt and DFT then relaxed. One cell's values scatter about the glass's. Springs kept the hot anions from pairing. So fast a quench leaves more disorder than a real glass has, and the composition may really crystallise or unmix. VASP then calculated the cells in r²SCAN+rVV10 at one k-point, without spin. A cell counts as relaxed if no force is over 0.15 eV/Å. A learned potential proposes how the ions follow a strain or a field, and directions in which it slides are pinned. That can leave one cell's modulus a fifth too high. The moduli are Voigt's averages, an upper bound. Neighbours are counted within 1.32 times the cation's usual distance to its three nearest anions, and their means are over the cations. The mean bond length averages each kind of bond's median. The formation energy is from the elements' crystals and molecules, whose runs had their own cutoff and k-meshes, with no correction. The electrons' responses are plain r²SCAN's. The spectrum is of independent electrons on a finer mesh, with the empty bands raised by HSE06's shift. Tauc's line is fitted where α is 30,000 to 200,000 per cm, and no gap is given where it ends well below the cells' lowest transitions. The index is at 633 nm, from ε∞ in a finite field, with that spectrum's dispersion.", "check_against_measurements": {"summary": "Against measurements on dense films and bulk glasses of oxides and oxynitrides, this method's mean error, and its root-mean-square error in a change, were: density 1% low and 5% (45 cases); Young's modulus 18% low and 21% (29 cases); index 1% high and 3% (34 cases); dielectric constant κ 3% low and 37% (76 cases); Tauc gap 13% low and 23% (31 cases, and 1 with no value). Over amorphous materials of all sorts, they were 1% high and 2% for 50 bond lengths, and 1% high and 13% for 53 coordination numbers. No formation energy or thermal conductivity was compared.", "properties": {"density": {"bar": "met", "least_change_taken_as_resolved": "12%"}, "Young's modulus": {"bar": "missed, with an error in a change of 21% (23% among films), against a bar of 11% and 64% for predicting no change", "least_change_taken_as_resolved": "26%"}, "refractive index": {"bar": "missed, with an error in a change of 4.1% among films, against a bar of 3.5% and 19% for predicting no change", "least_change_taken_as_resolved": "7%"}, "dielectric constant κ": {"bar": "missed, with an error in a change of 37% (45% among films), against a bar of 15% and 90% for predicting no change", "least_change_taken_as_resolved": "57%"}, "Tauc gap": {"bar": "missed, with an error in a change of 23%, against a bar of 9% and 39% for predicting no change", "least_change_taken_as_resolved": "26%"}, "mean bond length": {"bar": "missed, with an error in a change of 2.7% among films, against a bar of 2% and 22% for predicting no change", "least_change_taken_as_resolved": "4%"}, "mean coordination number": {"bar": "missed, with an error in a change of 13% (15% among films), against a bar of 10% and 69% for predicting no change", "least_change_taken_as_resolved": "17%"}}}, "known_limit": "In the comparison with measurements, five of nine films with much La or Zr had a calculated κ of 1.6 to 1.8 times the measured one, though two of LaLuO₃ had a third too little. So a rise in κ that comes from adding either may not be real.", "atoms_in_the_cell": {"Al": 8, "Hf": 13, "O": 66, "Zr": 14}, "density_g_per_cm3": 6.663, "youngs_modulus_gpa": 146.442, "mean_coordination": 6.086, "mean_bond_length_angstrom": 2.067, "formation_energy_ev_per_atom": -3.609, "static_dielectric_constant": 18.36, "refractive_index": 2.06, "tauc_gap_ev": 5.443, "bulk_modulus_gpa": 126.463, "shear_modulus_gpa": 56.022, "electronic_dielectric_constant": 4.12, "hse06_gap_between_levels_at_gamma_ev": 5.51, "failures": [], "structure_from_the_learned_potential": {"cubic_cell_side_angstrom": 10.653, "positions_angstrom": {"Al": [[6.823, 3.133, 10.309], [3.023, 10.549, 0.134], [9.829, 4.467, 4.587], [9.887, 6.979, 9.167], [6.646, 7.396, 2.144], [0.491, 1.818, 3.749], [10.305, 1.724, 6.518], [4.126, 2.477, 8.989]], "Hf": [[7.68, 4.427, 6.859], [2.162, 9.872, 4.833], [4.244, 8.117, 10.128], [1.842, 7.927, 2.171], [8.095, 7.64, 4.912], [4.417, 5.086, 0.986], [9.785, 10.497, 9.672], [9.729, 3.883, 9.256], [7.144, 1.336, 7.838], [2.012, 5.293, 9.15], [9.585, 9.442, 2.489], [4.482, 4.88, 6.579], [9.061, 2.739, 1.775]], "O": [[2.699, 1.083, 1.358], [1.103, 0.07, 10.307], [2.696, 5.365, 7.332], [3.637, 8.836, 2.925], [4.251, 9.227, 5.321], [9.449, 4.545, 2.849], [5.333, 0.808, 2.044], [8.847, 10.228, 0.823], [7.762, 0.08, 9.252], [0.073, 5.671, 10.229], [7.127, 8.267, 6.464], [8.403, 9.579, 4.17], [9.756, 3.353, 7.276], [4.308, 2.872, 7.252], [0.208, 0.802, 7.973], [6.224, 0.461, 4.719], [5.656, 7.076, 0.605], [3.484, 8.95, 8.43], [3.579, 0.607, 4.056], [8.722, 0.786, 6.553], [8.51, 7.049, 10.507], [9.984, 7.698, 5.414], [4.773, 10.051, 10.55], [5.826, 7.809, 8.83], [2.124, 7.605, 4.449], [9.936, 2.698, 4.859], [7.698, 2.649, 3.373], [2.775, 3.867, 1.65], [4.555, 6.961, 6.345], [4.768, 2.876, 4.452], [8.67, 5.667, 8.404], [3.219, 6.366, 10.326], [1.503, 8.961, 6.547], [10.587, 8.065, 1.353], [2.864, 0.54, 6.554], [9.924, 2.07, 10.385], [0.724, 5.176, 4.962], [0.932, 9.563, 3.149], [3.615, 5.211, 4.702], [6.196, 5.018, 5.402], [0.905, 6.049, 2.286], [10.107, 8.728, 8.997], [0.424, 2.495, 1.974], [5.211, 3.439, 1.95], [6.146, 5.68, 2.559], [5.719, 1.933, 9.54], [7.781, 3.135, 8.787], [8.609, 5.447, 5.358], [0.679, 0.718, 5.17], [9.582, 0.891, 3.033], [0.59, 6.52, 8.042], [6.612, 9.227, 1.818], [2.023, 2.797, 3.882], [6.094, 5.162, 7.892], [2.616, 8.834, 0.518], [3.593, 3.922, 9.833], [3.435, 6.319, 2.428], [7.002, 2.613, 6.189], [8.424, 7.357, 2.684], [8.684, 4.286, 0.432], [7.436, 1.967, 0.81], [5.592, 0.225, 7.279], [3.006, 1.152, 9.368], [6.101, 4.697, 10.492], [1.086, 3.494, 9.302], [6.09, 7.904, 3.848]], "Zr": [[4.592, 1.351, 5.796], [6.904, 6.279, 9.536], [6.27, 4.016, 3.657], [3.763, 2.192, 2.665], [1.332, 2.13, 0.168], [0.952, 6.944, 6.111], [2.094, 4.814, 3.401], [5.284, 8.745, 7.053], [1.916, 10.311, 8.012], [9.682, 6.108, 1.426], [5.279, 9.925, 3.342], [6.62, 0.114, 0.488], [8.158, 1.006, 4.619], [4.184, 7.185, 4.321]]}}, "structure_relaxed_by_dft": {"cubic_cell_side_angstrom": 10.666, "positions_angstrom": {"Al": [[6.843, 3.156, 10.327], [2.998, 10.565, 0.139], [9.824, 4.484, 4.586], [9.89, 6.991, 9.169], [6.635, 7.431, 2.157], [0.505, 1.833, 3.777], [10.317, 1.725, 6.539], [4.123, 2.492, 8.988]], "Hf": [[7.677, 4.434, 6.887], [2.175, 9.877, 4.863], [4.243, 8.146, 10.144], [1.859, 7.917, 2.176], [8.127, 7.65, 4.909], [4.383, 5.087, 0.954], [9.807, 10.519, 9.704], [9.748, 3.885, 9.273], [7.147, 1.341, 7.866], [1.991, 5.323, 9.142], [9.637, 9.481, 2.506], [4.47, 4.899, 6.588], [9.065, 2.745, 1.794]], "O": [[2.695, 1.072, 1.382], [1.111, 0.092, 10.335], [2.669, 5.414, 7.303], [3.721, 8.771, 2.855], [4.251, 9.218, 5.299], [9.388, 4.567, 2.861], [5.356, 0.826, 2.047], [8.881, 10.266, 0.846], [7.792, 0.091, 9.274], [0.078, 5.686, 10.227], [7.141, 8.231, 6.475], [8.458, 9.586, 4.18], [9.763, 3.345, 7.297], [4.29, 2.878, 7.247], [0.195, 0.793, 7.993], [6.249, 0.441, 4.738], [5.658, 7.096, 0.606], [3.489, 8.969, 8.439], [3.595, 0.574, 4.051], [8.725, 0.804, 6.562], [8.528, 7.057, 10.503], [10.044, 7.665, 5.354], [4.759, 10.074, 10.587], [5.823, 7.833, 8.837], [2.173, 7.609, 4.432], [9.947, 2.716, 4.857], [7.68, 2.635, 3.381], [2.754, 3.826, 1.599], [4.558, 6.956, 6.315], [4.816, 2.834, 4.438], [8.67, 5.67, 8.415], [3.201, 6.393, 10.323], [1.501, 8.955, 6.562], [10.602, 8.077, 1.387], [2.877, 0.522, 6.56], [9.956, 2.086, 10.422], [0.727, 5.166, 4.936], [0.976, 9.58, 3.161], [3.642, 5.164, 4.673], [6.193, 4.997, 5.434], [0.883, 6.034, 2.289], [10.151, 8.74, 9.038], [0.419, 2.563, 2.015], [5.209, 3.472, 1.95], [5.992, 5.783, 2.67], [5.725, 1.964, 9.544], [7.797, 3.139, 8.809], [8.607, 5.451, 5.377], [0.684, 0.728, 5.201], [9.626, 0.902, 3.041], [0.563, 6.517, 8.03], [6.63, 9.245, 1.812], [2.059, 2.774, 3.889], [6.083, 5.166, 7.921], [2.595, 8.848, 0.516], [3.618, 3.968, 9.805], [3.377, 6.289, 2.398], [6.99, 2.611, 6.237], [8.406, 7.332, 2.679], [8.694, 4.284, 0.429], [7.45, 1.982, 0.805], [5.605, 0.211, 7.291], [3.011, 1.173, 9.393], [6.121, 4.72, 10.544], [1.101, 3.509, 9.318], [6.145, 7.972, 3.886]], "Zr": [[4.604, 1.341, 5.809], [6.902, 6.298, 9.549], [6.26, 4.037, 3.662], [3.788, 2.174, 2.665], [1.347, 2.17, 0.21], [1.005, 6.931, 6.101], [2.089, 4.788, 3.385], [5.287, 8.738, 7.043], [1.911, 10.322, 8.026], [9.69, 6.126, 1.428], [5.287, 9.93, 3.35], [6.624, 0.13, 0.497], [8.174, 1.002, 4.629], [4.246, 7.143, 4.255]]}}, "run_times": ["melt and quench on the learned potential PET-MAD-S 1.6 (with VASP's single points, to correct its pressure), 6 runs (98 to 103 atoms): 6,511 to 8,681 s each on 4 vCPUs (AMD EPYC).", "r²SCAN+rVV10 relaxation in VASP, 6 runs (98 to 103 atoms): 262 to 781 s each on 16 vCPUs (AMD EPYC, Intel Xeon).", "r²SCAN response to a field in VASP, 4 runs (98 to 103 atoms): 1,046 to 3,095 s each on 16 vCPUs (AMD EPYC, Intel Xeon).", "r²SCAN+rVV10 force constants in VASP, 4 runs (98 to 103 atoms): 415 to 640 s each on 16 vCPUs (AMD EPYC, Intel Xeon).", "r²SCAN+rVV10 elastic constants in VASP, 6 runs (98 to 103 atoms): 731 to 1,365 s each on 16 vCPUs (AMD EPYC).", "HSE06 levels in VASP, 4 runs (98 to 103 atoms): 178 to 349 s each on 16 vCPUs (AMD EPYC, Intel Xeon).", "r²SCAN optical spectrum in VASP, 4 runs (98 to 103 atoms): 566 to 1,332 s each on 16 vCPUs (AMD EPYC, Intel Xeon)."]}